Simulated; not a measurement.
{"material": "amorphous SiO₂/largely crystalline HfO₂ with an oxide layer of 50% Mg and 50% Po, at 10.9×10¹⁴ cations/cm²", "family": "thinner and thicker dipole layers between amorphous silica and largely crystalline hafnia", "design": {"dopant": "Mg", "codopant": "Po", "share": 50, "cations": 12}, "added_cations_1e14_per_cm2": {"Mg": 5.44, "Po": 5.44}, "method": "Learned potentials made this structure. NEP89 quenched the two films, and PET-MAD relaxed them, and then, with every mass set to 25 u, melted the middle of the stack at 5000 K, held it at 3200 K for 4.5 ps, cooled it to 1400 K in 9 ps and then to 100 K, and relaxed it. r²SCAN at 500 eV (PAW, Γ point, dipole correction) then relaxed it for up to 12 steps, towards 0.12 eV/Å. Atoms tagged 0 stayed where the potentials put them, and those tagged 2 moved as one body. The undoped stacks' and crystalline oxides' values were calculated beforehand in the DFT code, with the same PAW files. A threshold shift is the vacuum step of a blank, which is the same stack with a layer of HfO₂, less this stack's. The blank's layer has as many cations as this one. What HSE06 adds to the blank is taken from a blank with eight. No cell was tested for whether bonds still join the silica to the hafnia.", "check_against_measurements": "At this dose the method failed its check. With La, Al and Y, mean shifts from the blank were 0.37 V off, where predicting no shift gives 0.29, though the three came out in the measured order. From the stack with no layer, which wasn't the check's zero, they were 0.20 V off. The measured values were interpolated or scaled from other doses, and the other elements and quantities are unchecked at this one. Measured with Mg alone, in other stacks: −0.2 V (Ritzenthaler et al., ICICDT 2015) and −0.5 V (Sato et al., VLSI Symposium 2008), both at unknown doses. No measured shift was compared for Po.", "limits": "There is no silicon channel, gate metal or fixed charge, and the layer was put at the interface by hand. The potentials have no explicit long-range electrostatics. PET-MAD's energies favour large dipoles more than r²SCAN's do, so it probably exaggerates differences between layers. The slab's free faces can set its gap. The melt's height is fixed by an assumed volume for each oxide, which the added thickness mostly repeats.", "note": "This is one small glass. Its step scatters from glass to glass by 0.6 to 1.2 V, depending on the layer, so only the mean of many is a prediction. A state's shares are as the DFT code divides it among the atoms, and another division would give other shares.", "zero_of_the_shifts": "The blank only adds HfO₂ to HfO₂, which should shift nothing, yet its vacuum step lies 0.41 ± 0.05 V from that of the stack with no layer, for an unknown cause. So the zero of these shifts is unsure by about that much, and those from the blank were mostly more negative than the measured ones.", "threshold_shift_of_all_cells_V": {"mean": -0.661, "standard_error": 0.072, "cells": 127, "mean_from_the_stack_with_no_layer": -0.252}, "r2SCAN": {"vacuum_step_hafnia_less_silica_eV": -2.444, "slab_gap_eV": 2.041, "highest_filled_state_shares": {"O": 0.95, "Si": 0.04, "Hf": 0.0, "Po": 0.0, "Mg": 0.01}, "lowest_empty_state_shares": {"O": 0.46, "Si": 0.0, "Hf": 0.12, "Po": 0.42, "Mg": 0.0}, "threshold_shift_V": 0.689, "largest_force_left_eV_per_angstrom": 0.11, "dopants": {"Mg": {"effective_coordination_number": 4.46, "oxygen_bond_angstrom": 2.03, "share_of_its_oxygens_on_Si": 0.52, "share_of_its_oxygens_on_Hf": 0.48}, "Po": {"effective_coordination_number": 3.73, "oxygen_bond_angstrom": 2.092, "share_of_its_oxygens_on_Si": 0.3, "share_of_its_oxygens_on_Hf": 0.6}}, "Si_O_Si_bridges": 39, "oxygens_on_one_Si": 18, "O_O_bonds": 0}, "structure_from_the_learned_potentials": {"cell_angstrom": [10.5, 10.5, 30.0], "elements": "O Si O Si O O O O O O Si O Si O O O O Si O Si O O O Si O O Si O O O O Si Si Si O O Si O Si O O O O O O O Si Si Si O Si O Si Si O Si O O O O Si O Si Si O O O O O O Si O O Hf O O Hf Hf Hf Hf O Hf O O Hf O Hf Hf Hf Hf O Hf O O O Hf O O Hf Hf O O O O O O O O O O O Hf Hf O O O O O Hf O Hf Hf O Hf Hf O O O Hf O O O O O O O Hf O O O O O O O Po Mg O Mg Mg Po O O O O O O O Mg O O O O Po O O Po Po Po O O O O Mg Mg", "tags": "011100111010010010100100011001100000111000110001110100000111101111111011211212222112122221111221122112222122121211212221211211122221121111121211111111111111111111111111111111", "positions_angstrom": [[3.092, 1.121, 7.576], [1.807, 9.966, 15.566], [6.95, 6.851, 11.393], [6.849, 8.652, 15.716], [2.183, 6.984, 5.785], [3.866, 6.94, 7.825], [1.981, 2.223, 9.57], [10.357, 7.298, 10.364], [5.64, 4.729, 12.115], [9.058, 6.115, 8.494], [1.413, 0.051, 12.429], [5.565, 9.463, 7.418], [1.804, 0.98, 8.542], [2.767, 6.112, 9.939], [3.583, 2.873, 5.762], [0.832, 9.074, 6.423], [9.297, 2.129, 10.293], [8.568, 6.41, 6.984], [1.981, 10.048, 9.272], [7.041, 9.083, 7.979], [3.903, 4.361, 8.059], [0.08, 0.983, 12.269], [1.005, 6.893, 8.097], [4.42, 4.039, 6.545], [9.868, 6.897, 6.094], [6.805, 7.328, 14.784], [4.737, 3.481, 12.647], [9.535, 0.22, 5.415], [8.294, 2.97, 8.045], [1.718, 10.194, 13.947], [0.604, 5.762, 12.577], [8.001, 0.454, 5.948], [0.483, 0.132, 6.15], [3.167, 1.306, 5.971], [6.786, 10.088, 5.21], [8.024, 4.979, 6.361], [2.29, 4.103, 14.655], [8.55, 1.223, 17.426], [7.092, 5.196, 11.56], [7.524, 7.674, 7.226], [7.779, 2.079, 5.769], [0.487, 0.898, 7.597], [6.88, 8.599, 9.504], [3.25, 5.069, 17.993], [7.997, 10.326, 7.477], [5.934, 3.531, 6.751], [3.774, 6.914, 6.181], [8.882, 3.505, 9.512], [2.629, 2.311, 11.041], [9.348, 9.875, 10.688], [7.532, 3.424, 6.693], [4.175, 2.774, 11.3], [3.947, 5.738, 8.932], [5.308, 9.598, 5.821], [4.627, 8.132, 5.469], [0.841, 7.464, 6.573], [4.285, 0.281, 5.403], [7.712, 4.289, 10.362], [6.991, 10.046, 14.998], [7.946, 1.087, 12.332], [9.168, 0.867, 11.384], [4.343, 5.45, 5.717], [10.498, 6.17, 9.214], [5.858, 7.526, 10.263], [10.282, 4.518, 9.711], [0.08, 5.155, 17.792], [2.627, 0.88, 11.807], [4.572, 8.29, 10.735], [0.783, 3.542, 14.283], [1.712, 0.873, 5.338], [10.15, 8.592, 11.314], [5.2, 1.453, 20.766], [3.8, 3.117, 22.783], [6.511, 5.028, 19.431], [0.212, 2.787, 19.435], [9.0, 8.364, 24.738], [3.992, 3.035, 17.304], [10.297, 3.112, 24.366], [2.386, 8.365, 23.265], [5.049, 3.113, 24.368], [6.521, 10.113, 22.976], [6.507, 8.188, 18.824], [1.206, 9.096, 11.667], [9.05, 6.612, 22.78], [9.117, 9.926, 20.689], [9.0, 1.366, 24.738], [10.297, 6.612, 24.366], [10.298, 10.112, 24.367], [7.634, 1.363, 23.262], [9.485, 9.932, 17.477], [2.784, 8.406, 21.122], [3.974, 3.085, 20.69], [5.045, 4.906, 20.785], [9.049, 10.112, 22.78], [3.751, 8.366, 24.741], [9.417, 6.621, 17.09], [1.822, 6.568, 19.631], [3.751, 4.87, 24.742], [2.385, 4.866, 23.266], [1.408, 4.624, 19.238], [5.463, 7.371, 20.269], [0.941, 4.863, 24.788], [3.751, 1.366, 24.74], [9.001, 4.864, 24.739], [1.272, 6.615, 22.977], [8.131, 5.187, 12.838], [9.051, 3.113, 22.779], [6.194, 8.362, 24.786], [2.194, 5.707, 15.035], [6.522, 3.112, 22.977], [10.464, 8.306, 20.752], [5.048, 10.112, 24.367], [1.532, 8.579, 19.341], [7.916, 8.31, 21.18], [6.193, 1.363, 24.789], [5.385, 9.86, 19.317], [1.272, 3.113, 22.979], [1.272, 10.115, 22.978], [7.635, 4.863, 23.262], [2.578, 1.506, 21.205], [2.384, 1.364, 23.266], [9.262, 6.687, 20.735], [10.359, 4.991, 20.656], [7.634, 8.364, 23.263], [3.674, 6.58, 20.675], [2.579, 4.694, 21.094], [8.348, 1.365, 21.01], [3.8, 10.114, 22.782], [5.048, 6.612, 24.366], [6.521, 6.612, 22.975], [3.8, 6.616, 22.782], [7.823, 4.895, 21.091], [5.006, 1.272, 17.506], [0.943, 8.363, 24.79], [9.959, 6.735, 15.181], [2.766, 2.896, 18.979], [9.192, 3.262, 20.616], [2.653, 10.232, 19.138], [5.438, 3.332, 18.957], [0.943, 1.362, 24.79], [8.104, 3.57, 18.86], [6.193, 4.862, 24.788], [5.769, 2.718, 13.679], [7.842, 2.741, 15.327], [9.163, 3.137, 17.012], [4.038, 9.948, 17.659], [8.131, 6.632, 19.004], [3.864, 10.286, 20.779], [2.8, 8.353, 9.931], [6.358, 1.22, 19.064], [5.771, 6.288, 17.995], [0.31, 10.347, 16.117], [8.104, 4.996, 16.545], [9.557, 8.172, 12.751], [5.656, 8.665, 16.899], [8.18, 8.4, 16.764], [3.405, 7.974, 18.243], [7.091, 1.172, 14.018], [5.228, 4.253, 16.262], [3.518, 4.004, 13.59], [1.755, 3.458, 11.746], [0.028, 8.094, 17.941], [10.445, 3.917, 12.444], [5.479, 6.079, 9.522], [2.95, 0.234, 16.299], [6.736, 4.452, 14.907], [4.0, 6.617, 16.861], [1.048, 7.23, 14.069], [2.025, 8.316, 15.706], [0.036, 10.4, 19.252], [7.986, 9.677, 19.03], [2.608, 3.217, 15.944], [1.551, 1.305, 19.505], [7.986, 7.205, 13.24]]}, "structure_after_r2SCAN": {"cell_angstrom": [10.5, 10.5, 30.0], "elements": "O Si O Si O O O O O O Si O Si O O O O Si O Si O O O Si O O Si O O O O Si Si Si O O Si O Si O O O O O O O Si Si Si O Si O Si Si O Si O O O O Si O Si Si O O O O O O Si O O Hf O O Hf Hf Hf Hf O Hf O O Hf O Hf Hf Hf Hf O Hf O O O Hf O O Hf Hf O O O O O O O O O O O Hf Hf O O O O O Hf O Hf Hf O Hf Hf O O O Hf O O O O O O O Hf O O O O O O O Po Mg O Mg Mg Po O O O O O O O Mg O O O O Po O O Po Po Po O O O O Mg Mg", "tags": "011100111010010010100100011001100000111000110001110100000111101111111011211212222112122221111221122112222122121211212221211211122221121111121211111111111111111111111111111111", "positions_angstrom": [[3.092, 1.121, 7.576], [1.922, 9.926, 15.51], [6.983, 6.834, 11.37], [6.967, 8.66, 15.638], [2.183, 6.984, 5.785], [3.866, 6.94, 7.825], [1.994, 2.217, 9.581], [10.38, 7.272, 10.368], [5.65, 4.748, 12.134], [9.058, 6.115, 8.494], [1.488, 0.033, 12.374], [5.565, 9.463, 7.418], [1.804, 0.98, 8.542], [2.78, 6.109, 9.949], [3.583, 2.873, 5.762], [0.832, 9.074, 6.423], [9.366, 2.13, 10.253], [8.568, 6.41, 6.984], [1.988, 10.063, 9.286], [7.041, 9.083, 7.979], [3.903, 4.361, 8.059], [0.173, 0.982, 12.183], [1.005, 6.893, 8.097], [4.42, 4.039, 6.545], [9.868, 6.897, 6.094], [6.902, 7.349, 14.703], [4.799, 3.448, 12.633], [9.535, 0.22, 5.415], [8.294, 2.97, 8.045], [1.72, 10.159, 13.906], [0.58, 5.719, 12.578], [8.001, 0.454, 5.948], [0.483, 0.132, 6.15], [3.167, 1.306, 5.971], [6.786, 10.088, 5.21], [8.024, 4.979, 6.361], [2.347, 4.036, 14.677], [8.663, 1.21, 17.42], [7.106, 5.183, 11.549], [7.524, 7.674, 7.226], [7.779, 2.079, 5.769], [0.487, 0.898, 7.597], [6.884, 8.602, 9.508], [3.446, 5.072, 18.005], [7.997, 10.326, 7.477], [5.934, 3.531, 6.751], [3.774, 6.914, 6.181], [8.907, 3.501, 9.49], [2.699, 2.3, 11.019], [9.411, 9.857, 10.648], [7.532, 3.424, 6.693], [4.246, 2.769, 11.272], [3.947, 5.738, 8.932], [5.308, 9.598, 5.821], [4.627, 8.132, 5.469], [0.841, 7.464, 6.573], [4.285, 0.281, 5.403], [7.74, 4.258, 10.377], [7.217, 10.058, 14.964], [8.057, 1.1, 12.294], [9.253, 0.857, 11.316], [4.343, 5.45, 5.717], [10.505, 6.161, 9.2], [5.868, 7.519, 10.254], [10.3, 4.515, 9.7], [0.212, 5.126, 17.729], [2.721, 0.882, 11.82], [4.585, 8.266, 10.762], [0.848, 3.49, 14.261], [1.712, 0.873, 5.338], [10.22, 8.587, 11.287], [5.297, 1.395, 20.726], [3.936, 3.099, 22.767], [6.541, 5.1, 19.445], [0.301, 2.773, 19.413], [9.136, 8.345, 24.721], [4.123, 3.025, 17.295], [10.433, 3.094, 24.35], [2.522, 8.347, 23.249], [5.185, 3.095, 24.351], [6.657, 10.095, 22.959], [6.651, 8.159, 18.648], [1.281, 9.072, 11.629], [9.185, 6.594, 22.764], [9.236, 9.905, 20.668], [9.136, 1.347, 24.721], [10.433, 6.594, 24.349], [10.434, 10.094, 24.35], [7.77, 1.345, 23.246], [9.592, 9.919, 17.457], [2.968, 8.372, 21.068], [4.084, 3.041, 20.672], [5.139, 4.838, 20.863], [9.185, 10.094, 22.764], [3.887, 8.348, 24.725], [9.526, 6.583, 17.048], [1.963, 6.542, 19.589], [3.887, 4.851, 24.725], [2.521, 4.848, 23.25], [1.517, 4.6, 19.198], [5.666, 7.069, 20.042], [1.077, 4.845, 24.772], [3.887, 1.348, 24.724], [9.136, 4.846, 24.722], [1.408, 6.597, 22.96], [8.135, 5.159, 12.84], [9.187, 3.095, 22.763], [6.33, 8.344, 24.769], [2.277, 5.654, 14.992], [6.658, 3.094, 22.961], [10.588, 8.273, 20.704], [5.184, 10.094, 24.35], [1.662, 8.542, 19.282], [8.036, 8.298, 21.168], [6.329, 1.344, 24.772], [5.526, 9.762, 19.284], [1.407, 3.095, 22.962], [1.408, 10.097, 22.961], [7.771, 4.845, 23.246], [2.685, 1.466, 21.181], [2.52, 1.346, 23.25], [9.355, 6.68, 20.714], [10.459, 4.995, 20.587], [7.77, 8.345, 23.246], [3.793, 6.514, 20.651], [2.683, 4.676, 21.062], [8.444, 1.353, 20.962], [3.936, 10.096, 22.766], [5.184, 6.594, 24.35], [6.657, 6.594, 22.959], [3.936, 6.598, 22.765], [7.922, 4.896, 21.057], [5.097, 1.247, 17.541], [1.078, 8.345, 24.773], [10.075, 6.773, 15.158], [2.861, 2.882, 18.967], [9.274, 3.269, 20.568], [2.764, 10.211, 19.085], [5.544, 3.347, 18.959], [1.078, 1.344, 24.774], [8.204, 3.589, 18.808], [6.329, 4.844, 24.772], [5.889, 2.7, 13.612], [7.949, 2.723, 15.279], [9.25, 3.132, 16.992], [4.153, 9.923, 17.594], [8.258, 6.626, 18.959], [3.964, 10.254, 20.746], [2.83, 8.356, 9.888], [6.469, 1.16, 19.06], [5.981, 6.264, 17.74], [0.476, 10.35, 16.168], [8.258, 4.981, 16.445], [9.653, 8.182, 12.74], [5.744, 8.698, 16.784], [8.227, 8.364, 16.77], [3.548, 7.949, 18.176], [7.198, 1.183, 13.967], [5.331, 4.148, 16.166], [3.59, 3.876, 13.633], [1.844, 3.463, 11.738], [0.135, 8.071, 17.902], [10.541, 3.853, 12.412], [5.49, 6.074, 9.515], [3.132, 0.179, 16.164], [6.848, 4.409, 14.845], [4.132, 6.586, 16.814], [1.156, 7.17, 14.004], [2.112, 8.283, 15.631], [0.141, 10.387, 19.23], [8.111, 9.641, 19.011], [2.639, 3.216, 16.025], [1.651, 1.287, 19.47], [8.067, 7.2, 13.149]]}, "run_times": ["melt and quench of 2 cells with the learned potential PET-MAD, 64 runs (174 atoms): 2,159 to 5,844 s each on 4 vCPUs (AMD EPYC, Intel Xeon).", "r²SCAN relaxation, 128 runs (174 atoms): 508 to 2,954 s each on 16 vCPUs (AMD EPYC, Intel Xeon).", "HSE06 single point, 4 runs (174 atoms): 959 to 1,443 s each on 16 vCPUs (AMD EPYC)."]}